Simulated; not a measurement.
{"formula": "NdCo2As2", "space_group": "I4/mmm", "property": "electric field gradients and quadrupole couplings", "method": {"name": "r²SCAN", "program": "our DFT code", "known_error": "In our tests on 74 crystals, none a known magnet or with a U, 83 quadrupole couplings lay typically 10% from the measured ones, but small ones can be far off, and in four salts with nearly degenerate d orbitals Fe's Mössbauer splittings were mostly 1.6 to 3 times too large."}, "notes": ["The gradients are for atoms at rest. Vzz is the tensor's principal value of largest size. A coupling is the size of eQVzz/h, for the isotope's tabulated quadrupole moment Q (Stone, IAEA, INDC(NDS)-0833, 2021).", "The gradients are those of the magnetic state, whose order, uneven filling of the orbitals or slight distortion can give a site a gradient or an asymmetry that the structure's symmetry forbids. Where it makes a site's atoms differ, the largest is given. An NQR line leaves out the hyperfine field of that order, which would split it.", "In our tests on five metals of lanthanides with 4f in the core, each relaxed in both codes, our DFT code's and VASP's gradients at atoms other than the lanthanide and Pt differed by up to a quarter, and small ones and their asymmetries by more.", "Any hyperfine field from the 4f moments of Nd is left out.", "The remaining notes are on the crystal's structure and ground state.", "Nd is calculated as trivalent, with its 4f electrons held in the core, so their moment and levels are left out. Its PAW file is pslibrary's, regenerated with an added f projector that was set by agreement with VASP.", "r²SCAN puts the magnetic metals Cr, Fe and Co too low in energy beside many of their compounds, so one that has been made can seem unstable, most of all where that element is among its competing phases.", "r²SCAN can give a metal moments that are too large, or that the real one lacks, and can choose the wrong order."], "caution": "Some of these results are doubtful; see the notes after them.", "structure": {"cell": {"a": 4.041, "c": 10.109}, "sites": [["Nd", "2a", 0, 0, 0], ["Co", "4d", 0, 0.5, 0.25], ["As", "4e", 0, 0, 0.3635]], "relaxed_in": "r²SCAN", "starting_structure": "a calculated one from the Materials Project"}, "values": {"sites": {"Nd": {"Vzz_1e21_V_per_m2": null}, "Co": {"Vzz_1e21_V_per_m2": -3.1, "asymmetry": 0.0, "isotope": "59Co", "quadrupole_coupling_size_MHz": 31.4, "highest_NQR_line_MHz": 6.74}, "As": {"Vzz_1e21_V_per_m2": 13.7, "asymmetry": 0.0, "Vzz_axis": "along c", "isotope": "75As", "quadrupole_coupling_size_MHz": 103, "highest_NQR_line_MHz": 51.6}}}, "ground_state": {"method": "r²SCAN", "program": "our DFT code", "energy_above_hull_meV_per_atom": 65, "magnetic_order_without_4f_moments": "ferromagnetic", "kind_of_order_is_decided_in_this_method": false}, "notes_on_the_results": {"notes": ["In 10²¹ V/m², Vzz comes out as −2.83 (asymmetry 0.00) at Nd. That isn't given as a value, since the 4f electrons are frozen as a round shell, which leaves out their own gradient.", "By Löwdin's projections, As's p orbital along the axis of Vzz holds 1.13 electrons, and the two across it 1.32 each on average. These counts move charge from anions to cations, so they compare only between sites with like neighbours, and to about 0.03 electron. In our tests an imbalance of under 0.2 electron followed the gradient poorly.", "At Co, a coarser mesh of k-points may change the gradient by up to a quarter, or by 0.04 × 10²¹ V/m² where it is small.", "The remaining notes are on the crystal's structure and ground state.", "Learned potentials relaxed some other structures of this formula and put them higher, and DFT didn't calculate them, so one may still be lower.", "The magnetic order is undecided, since the lowest states are too close to rank with confidence."]}, "run_times": {"this_property": ["Our DFT code, r²SCAN single point with electric field gradients (5 atoms, 4,800 k-points, spin-polarised): 36 s on 16 vCPUs (AMD EPYC).", "Our DFT code, r²SCAN single point with electric field gradients (5 atoms, 2,304 k-points, spin-polarised): 66 s on 4 vCPUs (AMD EPYC).", "Our DFT code, r²SCAN single point (5 atoms, 1,152 k-points, spin-polarised): 38 s on 4 vCPUs (AMD EPYC).", "Together these used 17 vCPU-minutes."]}}